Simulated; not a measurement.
{"formula": "Li3Co2GaO6", "space_group": "P-3m1", "property": "electric field gradients and quadrupole couplings", "method": {"name": "r²SCAN+U (U = 2.3 eV on Co)", "program": "dft", "known_error": "In our tests on 74 crystals, none a known magnet or with a U, 83 quadrupole couplings lay typically 10% from the measured ones, but small ones can be far off, and in four salts with nearly degenerate d orbitals Fe's Mössbauer splittings were mostly 1.6 to 3 times too large."}, "notes": ["The gradients are for atoms at rest. Vzz is the tensor's principal value of largest size. A coupling is the size of eQVzz/h, for the isotope's tabulated quadrupole moment Q (Stone, IAEA, INDC(NDS)-0833, 2021). A site's number counts its element's sites in the structure's order.", "The remaining notes are on the crystal's structure and ground state.", "In a compound of low-spin Fe, Co or Ni without moments, the gap in r²SCAN+U can be too wide as well as too narrow."], "structure": {"cell": {"a": 2.843, "c": 14.112}, "sites": [["Li", "1a", 0, 0, 0], ["Li", "2d", "1/3", "2/3", 0.3284], ["Co", "2d", "1/3", "2/3", 0.8358], ["Ga", "1b", 0, 0, 0.5], ["O", "2c", 0, 0, 0.2359], ["O", "2d", "1/3", "2/3", 0.0926], ["O", "2d", "1/3", "2/3", 0.5778]], "relaxed_in": "r²SCAN+U (U = 2.3 eV on Co)", "starting_structure": "a calculated one, made by putting other elements into a structure from the Materials Project or the Crystallography Open Database and relaxing it with the learned potential PET-OMat"}, "values": {"sites": {"Li1": {"Vzz_1e21_V_per_m2": 0.032, "asymmetry": 0.0, "isotope": "7Li", "quadrupole_coupling_size_MHz": 0.031, "highest_NQR_line_MHz": 0.016}, "Li2": {"Vzz_1e21_V_per_m2": 0.024, "asymmetry": 0.0, "isotope": "7Li", "quadrupole_coupling_size_MHz": 0.023, "highest_NQR_line_MHz": 0.012}, "Co": {"Vzz_1e21_V_per_m2": -0.39, "asymmetry": 0.0, "isotope": "59Co", "quadrupole_coupling_size_MHz": 4.01, "highest_NQR_line_MHz": 0.86}, "Ga": {"Vzz_1e21_V_per_m2": 0.75, "asymmetry": 0.0, "Vzz_axis": "along c", "isotope": "69Ga", "quadrupole_coupling_size_MHz": 3.11, "highest_NQR_line_MHz": 1.55}, "O1": {"Vzz_1e21_V_per_m2": -3.03, "asymmetry": 0.0, "isotope": "17O", "quadrupole_coupling_size_MHz": 1.87, "highest_NQR_line_MHz": 0.562}, "O2": {"Vzz_1e21_V_per_m2": -3.01, "asymmetry": 0.0, "isotope": "17O", "quadrupole_coupling_size_MHz": 1.86, "highest_NQR_line_MHz": 0.558}, "O3": {"Vzz_1e21_V_per_m2": -0.98, "asymmetry": 0.0, "isotope": "17O", "quadrupole_coupling_size_MHz": 0.609, "highest_NQR_line_MHz": 0.183}}}, "ground_state": {"method": "r²SCAN+U", "program": "dft", "energy_above_hull_meV_per_atom": 19, "magnetic_order": "none"}, "notes_on_the_results": {"notes": ["By Löwdin's projections, Ga's p orbital along the axis of Vzz holds 0.47 electrons, and the two across it 0.44 each on average. These counts move charge from anions to cations, so they compare only between sites with like neighbours, and to about 0.03 electron. In our tests an imbalance of under 0.2 electron followed the gradient poorly."]}, "run_times": {"this_property": ["r²SCAN+U single point with electric field gradients (12 atoms, 441 k-points): 15 s on 4 vCPUs (Intel Xeon).", "r²SCAN+U single point (12 atoms, 441 k-points): 18 s on 4 vCPUs (Intel Xeon).", "Together these used 2.2 vCPU-minutes."]}}